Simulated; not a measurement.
{"fragment": "Ir(CO)", "formula": "IrCO", "face": "IrAl(110)", "about": "Part of a network of reactions for the thermal atomic layer deposition of IrAl on itself. The slab was cut from the crystal at rev-vdW-DF2's lattice (a = 3.006 Å), and is 6.5 Å thick, with its lowest 50% of atoms held and Al and Ir outermost. In rev-vdW-DF2 it had the lowest surface energy, by only 1 to 3%, of 8 endings of 5 low-index faces that aren't polar, each in its smallest cell, at chemical potentials midway between those of the film's equilibria with its two neighbouring solids. In rev-vdW-DF2's tests of this slab with Cl, CO and an adatom, a finer k-mesh than the energies' moved an energy of adsorption by up to 0.04 eV (2.2%), a wider cell (where the site was the same) by 0.02 eV (1.0%), and more held layers by 0.08 eV (4.1%), where the percentages are of those energies' mean size.", "method": "Plane-wave PAW DFT. rev-vdW-DF2 made the structures and vibrations, from starts that learned potentials proposed, and r²SCAN+rVV10, optB88-vdW and RPBE are single points on those structures. optB88-vdW is close kin to rev-vdW-DF2, so their agreement shows little, and RPBE has no dispersion, so it binds large fragments too weakly. A star marks what is adsorbed. Each fragment is alone in its cell on a clean face, where a film that grows is crowded and rough. Energies are electronic, with no zero-point energy unless they say so. The slab is Al32Ir32, with its lowest 32 atoms held, in a cell of 1.02 nm² by 25 Å, with a dipole correction. Its k-mesh is 2×2 shifted for structures and 3×3 for energies, which are extrapolated from a Gaussian smearing of 0.2 eV. Each energy had a search for lower electronic states. rev-vdW-DF2's also tested for a magnet, and the other methods have spin only where it found one. Free molecules and solids were relaxed in rev-vdW-DF2 too, in cells and meshes of their own, and each method has one cutoff for them and the slab. Atoms count as bonded within 1.22 times the sum of their covalent radii plus 0.1 Å, and hollows of different stacking aren't told apart. Wavenumbers are with the slab held still, so by the reduced mass the stretch of a bond to one of its atoms is too low, by up to about half where that atom is much the lighter.", "search": "The learned potential PET-MAD relaxed 112 starts, which were made by docking it at random sites. It then tried 64 changes to the lowest. Another learned potential relaxed 144 more starts. DFT relaxed 5 of the proposed structures.", "known_errors": ["Against 9 binding energies of H, O and small molecules on Ru, Rh and Ir, derived from measurements, the mean absolute error was 0.33 eV (29% of the mean size) in rev-vdW-DF2, 0.49 (43%) in r²SCAN+rVV10, 0.33 (29%) in optB88-vdW and 0.29 (25%) in RPBE. In rev-vdW-DF2, all of them were too strong. RPBE's error is mostly that of NH₃ and two alkanes, which it binds too weakly or not at all. In rev-vdW-DF2, 7 differences between them of over 0.2 eV (0.61 on average) were 25% off, and 100% had the right sign. So rev-vdW-DF2 missed our pass mark (0.2 eV and 25%, with differences under 50% off and 85% right in sign). Trends between faces are barely tested. No measured case had a halogen, a precursor or a large ligand, or was on Mo or a compound.", "In all 26 whole reactions that were checked against tabulated enthalpies (of metal halides, carbonyls and RuO₄), all four methods put the way from the gaseous precursor to the film too far uphill, by a mean 1.6 to 1.9 eV a molecule (47% to 57% of the mean size). Their spread doesn't show this error, and how it's shared among the steps is unknown.", "A random 75 early fragments were searched again, about three times as hard and from another seed. In rev-vdW-DF2 that found a state over 0.1 eV lower (3% of a mean formation energy) in 6 of them, by at most 0.8 eV. The larger ones among them had had about 50 to 65 starts on PET-MAD, where later ones have 112."], "formation_energy_eV": {"reaction": "Ir(solid) + CH4(g) + H2O(g) → Ir(CO)* + 3 H2(g)", "rev-vdW-DF2": 2.11, "r²SCAN+rVV10": 2.33, "optB88-vdW": 1.89, "RPBE": 2.19, "range": "0.44 eV, 21% of their mean size (0.44 eV without RPBE)", "signs": "agree"}, "in_rev-vdW-DF2": {"bonded": "Ir to 2 Al and 2 Ir", "bonds_to_the_slab_Å": {"Ir1–Al(s)": [2.38, 2.38], "Ir1–Ir(s)": [2.73, 2.82]}, "own_bonds_Å": {"Ir1–C2": 1.86, "C2–O3": 1.16}, "bader_charge_e": -1.01, "bader_charges_e": {"Ir1": -0.8, "C2": 0.9, "O3": -1.11}, "work_function_eV": {"clean": 5.22, "with_it": 5.45}, "d_band_centre_of_the_bonded_atoms_when_clean_eV": -1.69, "largest_move_of_a_slab_atom_Å": 0.22, "wavenumbers_cm-1": "43 57 91 121 131 441 441 498 1964", "poses_and_their_eV_above_it_on_the_structures_mesh": [["Ir to 2 Al and 2 Ir", 0.0], ["Ir to 2 Al and 2 Ir", 0.27], ["Ir to 2 Al and 2 Ir; C to 1 Ir", 0.39]], "structure_Å": "Ir1 0.00 0.00 1.60; C2 -1.16 0.82 2.81; O3 -1.90 1.34 3.53; Al(s) -1.03 -1.37 -0.05; Al(s) 0.95 1.43 -0.05; Ir(s) -1.77 1.25 -0.20; Ir(s) 1.68 -1.19 -0.18"}, "run_times": ["a search for a fragment's poses with the learned potential PET-MAD (67 atoms): 257 s on 16 vCPUs (AMD EPYC).", "relaxations with a learned potential, and not DFT (67 atoms): 20 s on one shared H100.", "rev-vdW-DF2 relaxation of a slab, 6 runs (64 to 67 atoms): 18 to 96 s each on 16 vCPUs (AMD EPYC, Intel Xeon).", "rev-vdW-DF2 single point on a slab, with a search for lower electronic states, 3 runs (64 to 67 atoms): 13 to 160 s each on 16 vCPUs (AMD EPYC).", "r²SCAN+rVV10 single point on a slab, with a search for lower electronic states, 2 runs (64 to 67 atoms): 79 to 85 s each on 16 vCPUs (AMD EPYC).", "optB88-vdW single point on a slab, with a search for lower electronic states, 2 runs (64 to 67 atoms): 30 to 166 s each on 16 vCPUs (AMD EPYC, Intel Xeon).", "RPBE single point on a slab, with a search for lower electronic states, 2 runs (64 to 67 atoms): 19 to 64 s each on 16 vCPUs (AMD EPYC, Intel Xeon).", "rev-vdW-DF2 force constants of an adsorbate by finite differences in the DFT code (67 atoms): 167 s on 16 vCPUs (AMD EPYC)."]}